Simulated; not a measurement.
{"material": "amorphous SiO₂/largely crystalline HfO₂ with an oxide layer of 75% Sm and 25% Rb", "family": "dipole layers between amorphous silica and largely crystalline hafnia", "design": {"dopant": "Rb", "codopant": "Sm", "share": 75}, "added_cations_1e14_per_cm2": {"Rb": 1.81, "Sm": 5.44}, "method": "Learned potentials made this structure. NEP89 quenched the two films, and PET-MAD relaxed them, and then, with every mass set to 25 u, melted the middle of the stack at 5000 K, held it at 3200 K for 4.5 ps, cooled it to 1400 K in 9 ps and then to 100 K, and relaxed it. r²SCAN in our DFT code at 500 eV (PAW, Γ point, dipole correction) then relaxed it for up to 12 steps, towards 0.12 eV/Å. Atoms tagged 0 stayed where the potentials put them, and those tagged 2 moved as one body. The undoped stacks' and crystalline oxides' values were calculated beforehand in our DFT code, with the same PAW files. A threshold shift is the vacuum step of a blank, which is the same stack with a layer of HfO₂, less this stack's. The learned potential is poor for open 4f shells, so it melted Y in place of Sm, and only the DFT relaxation tells the two apart. There Sm is trivalent, with its 4f electrons held in the core, so their levels are left out of the gap.", "check_against_measurements": "This method missed its check: for six elements, differences between mean shifts were 0.32 V off, where 0.25 was allowed and predicting no change gives 0.44. That supports a large change's direction, and not its size. The other quantities are unchecked. No measured shift was compared for Rb. No measured shift was compared for Sm.", "limits": "There is no silicon channel, gate metal or fixed charge, and the layer was put at the interface by hand. The potentials have no explicit long-range electrostatics. PET-MAD's energies favour large dipoles more than r²SCAN's do, so it probably exaggerates differences between layers. The slab's free faces can set its gap. The melt's height is fixed by an assumed volume for each oxide, which the added thickness mostly repeats.", "note": "This is one small glass. Its step scatters from glass to glass by 0.6 to 1.2 V, depending on the layer, so only the mean of many is a prediction. A state's shares are as our DFT code divides it among the atoms, and another division would give other shares.", "caution": "Some of these results are doubtful; see the notes after them.", "zero_of_the_shifts": "The blank only adds HfO₂ to HfO₂, which should shift nothing, yet its vacuum step lies 0.26 ± 0.05 V from that of the stack with no layer, for an unknown cause. So the zero of these shifts is unsure by about that much, and those from the blank were mostly more negative than the measured ones.", "threshold_shift_of_all_cells_V": {"mean": -0.799, "standard_error": 0.088, "cells": 126, "mean_from_the_stack_with_no_layer": -0.53}, "r2SCAN": {"vacuum_step_hafnia_less_silica_eV": -0.136, "slab_gap_eV": 3.906, "highest_filled_state_shares": {"O": 0.96, "Si": 0.0, "Hf": 0.04, "Sm": 0.0, "Rb": 0.0}, "lowest_empty_state_shares": {"O": 0.61, "Si": 0.08, "Hf": 0.09, "Sm": 0.18, "Rb": 0.04}, "threshold_shift_V": -1.326, "largest_force_left_eV_per_angstrom": 0.113, "dopants": {"Rb": {"effective_coordination_number": 6.57, "oxygen_bond_angstrom": 3.046, "share_of_its_oxygens_on_Si": 0.77, "share_of_its_oxygens_on_Hf": 0.15}, "Sm": {"effective_coordination_number": 5.29, "oxygen_bond_angstrom": 2.319, "share_of_its_oxygens_on_Si": 0.4, "share_of_its_oxygens_on_Hf": 0.68}}, "Si_O_Si_bridges": 43, "oxygens_on_one_Si": 10, "O_O_bonds": 0}, "structure_from_the_learned_potentials": {"cell_angstrom": [10.5, 10.5, 29.0], "elements": "O Si O O O O O O O O O O O Si Si Si O O Si Si O O O O Si Si O Si Si O Si O Si O O O O Si O Si Si O O O Si O O O O O Si O O O O O O O Si O Si O Si O O Si Si Si Si O O O Hf O O Hf Hf O O O O O O O O O O O O Hf O O O Hf O Hf O O O O O O Hf O Hf O O Hf Hf Hf O O Hf O O O Hf Hf O O O O Hf O Hf Hf O Hf O Hf O Hf O O Hf Hf O O O Hf O O O Hf O O Sm Sm O O Sm O O Rb Sm O O O Sm Sm O Rb", "tags": "011001110001000011001101111100011001001110000010100101100001111000110011111211222221112122211112112122211122112122221122112121221122211222111212111111111111111111", "positions_angstrom": [[9.02, 7.674, 5.949], [9.918, 8.405, 11.212], [3.263, 7.592, 10.392], [6.569, 7.898, 8.559], [5.704, 0.952, 7.601], [3.296, 8.788, 12.565], [6.943, 6.344, 12.573], [2.585, 1.771, 9.503], [7.184, 9.766, 6.011], [5.627, 4.313, 5.383], [6.888, 3.154, 7.268], [1.002, 2.948, 11.128], [9.786, 10.264, 5.909], [10.114, 6.482, 6.287], [3.222, 9.884, 6.229], [6.782, 3.162, 5.64], [10.075, 9.982, 11.5], [2.62, 7.213, 14.567], [4.653, 4.762, 6.649], [9.652, 3.538, 5.924], [5.626, 6.06, 10.241], [0.601, 7.674, 10.369], [3.261, 10.345, 7.781], [5.827, 2.784, 9.624], [5.689, 5.734, 11.839], [1.922, 6.906, 9.812], [2.117, 9.832, 10.073], [10.197, 8.186, 14.157], [9.175, 4.836, 8.546], [6.327, 1.685, 5.149], [5.993, 0.391, 6.077], [7.095, 10.173, 9.991], [3.312, 9.104, 10.961], [0.166, 2.249, 5.782], [3.303, 5.57, 6.224], [0.489, 4.915, 12.691], [5.41, 5.811, 7.615], [2.508, 6.942, 6.641], [4.638, 9.966, 10.66], [5.349, 2.823, 11.179], [7.707, 8.844, 9.263], [2.224, 7.022, 8.234], [3.272, 8.268, 6.149], [9.987, 6.098, 7.879], [8.67, 9.215, 6.44], [1.891, 0.118, 5.608], [8.557, 8.053, 10.379], [4.352, 3.371, 7.485], [6.011, 1.455, 11.743], [10.084, 5.055, 5.477], [0.534, 0.724, 6.311], [9.792, 4.49, 10.039], [1.067, 7.062, 5.93], [2.312, 1.043, 12.201], [5.956, 4.095, 11.955], [8.748, 9.251, 8.061], [8.274, 3.358, 5.068], [9.363, 3.619, 7.507], [5.638, 2.512, 8.074], [3.766, 3.046, 11.343], [6.081, 10.361, 11.309], [4.26, 6.189, 12.571], [0.596, 4.546, 11.13], [4.597, 10.316, 5.509], [0.81, 0.624, 7.941], [6.348, 6.304, 8.815], [2.439, 2.16, 11.089], [3.792, 7.51, 13.467], [2.168, 0.381, 8.831], [7.698, 5.417, 8.81], [6.539, 9.541, 12.564], [1.747, 5.372, 10.307], [10.415, 9.479, 18.6], [7.231, 6.43, 15.67], [7.24, 5.708, 19.845], [1.94, 0.828, 23.5], [8.904, 6.806, 20.083], [6.796, 2.394, 19.733], [3.689, 7.226, 23.931], [3.689, 10.034, 23.872], [7.188, 10.035, 23.88], [7.191, 1.977, 23.93], [3.689, 4.784, 23.877], [7.263, 8.322, 20.284], [5.778, 4.452, 17.243], [5.58, 7.506, 18.311], [8.929, 4.831, 21.924], [10.38, 8.329, 20.263], [8.938, 7.552, 22.116], [8.938, 0.83, 23.502], [5.438, 10.079, 21.918], [6.881, 9.428, 16.261], [8.71, 3.732, 17.625], [5.128, 1.347, 19.973], [1.802, 8.778, 18.016], [1.94, 6.078, 23.504], [7.067, 1.587, 16.3], [3.758, 2.804, 20.307], [8.928, 10.079, 21.918], [0.513, 0.638, 19.304], [7.187, 4.786, 23.885], [5.438, 4.83, 21.923], [5.44, 0.829, 23.503], [0.315, 3.181, 20.276], [5.429, 6.466, 20.095], [3.897, 7.981, 20.356], [3.689, 1.974, 23.93], [0.19, 3.415, 22.404], [8.702, 0.162, 15.967], [2.062, 9.246, 15.945], [1.937, 4.826, 21.921], [10.142, 5.675, 18.97], [3.691, 8.664, 22.401], [1.94, 2.3, 22.112], [5.439, 7.551, 22.118], [1.937, 10.075, 21.917], [3.682, 9.024, 18.758], [6.905, 2.937, 17.79], [0.187, 10.034, 23.869], [0.19, 7.226, 23.93], [8.804, 7.737, 18.16], [8.577, 10.402, 18.099], [0.19, 8.663, 22.4], [3.318, 4.982, 16.268], [7.189, 3.42, 22.407], [0.065, 3.889, 18.372], [7.191, 7.228, 23.932], [3.69, 3.415, 22.404], [5.535, 10.217, 18.649], [3.801, 3.942, 17.904], [0.191, 1.975, 23.929], [8.938, 6.081, 23.507], [5.442, 2.302, 22.118], [3.287, 0.331, 19.572], [7.135, 8.967, 18.304], [5.44, 6.08, 23.508], [8.939, 2.303, 22.116], [0.188, 4.785, 23.875], [0.109, 9.911, 16.536], [1.866, 1.84, 19.963], [1.968, 3.005, 18.25], [1.939, 7.549, 22.114], [9.507, 1.338, 14.586], [7.189, 8.669, 22.404], [0.966, 9.194, 14.113], [4.089, 5.343, 19.22], [7.122, 7.969, 13.93], [5.086, 0.321, 16.399], [10.407, 6.942, 15.162], [2.972, 0.383, 15.637], [9.037, 6.04, 16.753], [8.923, 9.081, 14.621], [5.043, 7.819, 14.433], [8.054, 3.759, 13.889], [5.118, 6.551, 16.342], [4.836, 2.095, 17.927], [9.774, 7.656, 12.675], [0.343, 4.656, 16.464], [1.499, 5.336, 14.822], [0.455, 0.584, 13.159], [3.976, 8.758, 16.733], [9.178, 1.547, 9.665]]}, "structure_after_r2SCAN": {"cell_angstrom": [10.5, 10.5, 29.0], "elements": "O Si O O O O O O O O O O O Si Si Si O O Si Si O O O O Si Si O Si Si O Si O Si O O O O Si O Si Si O O O Si O O O O O Si O O O O O O O Si O Si O Si O O Si Si Si Si O O O Hf O O Hf Hf O O O O O O O O O O O O Hf O O O Hf O Hf O O O O O O Hf O Hf O O Hf Hf Hf O O Hf O O O Hf Hf O O O O Hf O Hf Hf O Hf O Hf O Hf O O Hf Hf O O O Hf O O O Hf O O Sm Sm O O Sm O O Rb Sm O O O Sm Sm O Rb", "tags": "011001110001000011001101111100011001001110000010100101100001111000110011111211222221112122211112112122211122112122221122112121221122211222111212111111111111111111", "positions_angstrom": [[9.02, 7.674, 5.949], [9.936, 8.395, 11.208], [3.228, 7.561, 10.398], [6.569, 7.898, 8.559], [5.704, 0.952, 7.601], [3.282, 8.778, 12.531], [7.039, 6.325, 12.354], [2.686, 1.76, 9.444], [7.184, 9.766, 6.011], [5.627, 4.313, 5.383], [6.888, 3.154, 7.268], [1.028, 2.915, 10.978], [9.786, 10.264, 5.909], [10.114, 6.482, 6.287], [3.222, 9.884, 6.229], [6.782, 3.162, 5.64], [10.222, 9.913, 11.615], [2.815, 7.086, 14.614], [4.653, 4.762, 6.649], [9.652, 3.538, 5.924], [5.553, 6.01, 10.186], [0.568, 7.65, 10.306], [3.261, 10.345, 7.781], [5.863, 2.812, 9.61], [5.722, 5.714, 11.775], [1.895, 6.886, 9.796], [2.099, 9.833, 10.064], [10.226, 8.013, 14.038], [9.175, 4.836, 8.546], [6.327, 1.685, 5.149], [5.993, 0.391, 6.077], [7.06, 10.227, 9.924], [3.293, 9.084, 10.926], [0.166, 2.249, 5.782], [3.303, 5.57, 6.224], [0.457, 4.805, 12.602], [5.41, 5.811, 7.615], [2.508, 6.942, 6.641], [4.64, 9.881, 10.585], [5.312, 2.868, 11.135], [7.69, 8.876, 9.251], [2.224, 7.022, 8.234], [3.272, 8.268, 6.149], [9.987, 6.098, 7.879], [8.67, 9.215, 6.44], [1.891, 0.118, 5.608], [8.545, 8.139, 10.385], [4.352, 3.371, 7.485], [5.848, 1.458, 11.701], [10.084, 5.055, 5.477], [0.534, 0.724, 6.311], [9.761, 4.458, 10.022], [1.067, 7.062, 5.93], [2.502, 1.122, 12.136], [5.961, 4.081, 11.958], [8.748, 9.251, 8.061], [8.274, 3.358, 5.068], [9.363, 3.619, 7.507], [5.638, 2.512, 8.074], [3.744, 3.216, 11.217], [6.04, 10.385, 11.241], [4.338, 6.196, 12.57], [0.587, 4.49, 11.046], [4.597, 10.316, 5.509], [0.81, 0.624, 7.941], [6.348, 6.304, 8.815], [2.492, 2.21, 11.002], [3.861, 7.533, 13.425], [2.168, 0.381, 8.831], [7.698, 5.417, 8.81], [6.569, 9.631, 12.501], [1.727, 5.345, 10.252], [10.49, 9.301, 18.395], [7.167, 6.243, 15.412], [7.299, 5.577, 19.494], [1.981, 0.684, 23.271], [8.963, 6.647, 19.883], [6.828, 2.251, 19.533], [3.73, 7.083, 23.703], [3.73, 9.89, 23.644], [7.229, 9.892, 23.651], [7.232, 1.833, 23.702], [3.73, 4.64, 23.649], [7.285, 8.137, 20.07], [5.866, 4.247, 17.043], [5.612, 7.429, 18.095], [8.97, 4.687, 21.695], [10.438, 8.158, 20.052], [8.979, 7.408, 21.888], [8.98, 0.686, 23.274], [5.479, 9.935, 21.69], [6.992, 9.273, 16.059], [8.767, 3.455, 17.438], [5.191, 1.187, 19.796], [1.883, 8.581, 17.876], [1.981, 5.934, 23.276], [7.122, 1.435, 16.026], [3.814, 2.684, 20.051], [8.969, 9.935, 21.69], [0.585, 0.48, 19.052], [7.228, 4.642, 23.657], [5.479, 4.686, 21.694], [5.482, 0.685, 23.275], [0.353, 2.987, 20.076], [5.509, 6.348, 19.869], [3.942, 7.822, 20.144], [3.73, 1.831, 23.701], [0.231, 3.271, 22.176], [8.782, 0.087, 15.825], [2.094, 8.984, 15.808], [1.978, 4.682, 21.693], [10.156, 5.461, 18.795], [3.732, 8.52, 22.173], [1.981, 2.156, 21.884], [5.48, 7.408, 21.89], [1.978, 9.931, 21.688], [3.774, 8.915, 18.586], [6.942, 2.718, 17.574], [0.228, 9.89, 23.641], [0.231, 7.083, 23.701], [8.873, 7.615, 17.973], [8.65, 10.283, 17.906], [0.231, 8.52, 22.172], [3.371, 4.666, 16.07], [7.23, 3.276, 22.178], [0.106, 3.677, 18.189], [7.232, 7.084, 23.704], [3.731, 3.271, 22.175], [5.631, 10.094, 18.484], [3.873, 3.726, 17.749], [0.232, 1.831, 23.7], [8.979, 5.937, 23.279], [5.483, 2.158, 21.89], [3.358, 0.188, 19.406], [7.193, 8.848, 18.096], [5.481, 5.936, 23.279], [8.98, 2.159, 21.887], [0.229, 4.641, 23.647], [0.2, 9.736, 16.338], [1.92, 1.671, 19.768], [2.018, 2.831, 18.055], [1.98, 7.405, 21.886], [9.686, 1.353, 14.606], [7.23, 8.525, 22.176], [1.104, 8.808, 13.96], [4.189, 5.256, 18.918], [7.233, 7.939, 13.798], [5.102, 0.173, 15.975], [10.358, 6.769, 15.045], [2.779, 0.168, 15.198], [8.945, 5.788, 16.633], [9.084, 9.094, 14.431], [5.097, 8.001, 14.317], [8.208, 3.7, 13.722], [5.062, 6.377, 16.148], [4.878, 1.89, 17.682], [9.725, 7.5, 12.577], [0.361, 4.463, 16.301], [1.563, 5.133, 14.675], [0.831, 0.448, 13.421], [4.022, 8.754, 16.559], [9.248, 1.483, 9.843]]}, "notes_on_the_results": {"known_limit": "Where our DFT code holds a lanthanide's 4f shell in the core, it uses pslibrary's PAW files with an added f projector. That projector was set by agreement with VASP, so a repeat in VASP isn't wholly independent. "}, "run_times": ["melt and quench of 2 cells with the learned potential PET-MAD, 64 runs (162 atoms): 2,104 to 6,999 s each on 4 vCPUs (AMD EPYC, Intel Xeon).", "r²SCAN relaxation in our DFT code, 127 runs (162 atoms): 196 to 1,359 s each on 16 vCPUs (AMD EPYC, Intel Xeon).", "HSE06 single point in our DFT code, 4 runs (162 atoms): 490 to 1,117 s each on 16 vCPUs (AMD EPYC, Intel Xeon)."]}